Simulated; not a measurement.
{"formula": "Co2MnGe", "space_group": "Fm-3m", "property": "thermal expansion", "method": {"name": "the quasi-harmonic approximation to first order (Grüneisen's relation), by finite displacements in r²SCAN", "program": "The DFT code for the forces and stresses, with our own scripts for the phonons and their sums", "known_error": "In our test of r²SCAN on 24 metals, mostly elements, the mean coefficient near 300 K was typically 10% from the measured one, and nine in ten were within 27%."}, "notes": ["The phonons are frozen waves at 3 special wavevectors, in supercells of up to 16 atoms, with the crystal pulled and pushed by up to 0.8%.", "The modes and the stiffness are kept as at 0 K, so above 300 K a real crystal's coefficient usually rises further than these do.", "The full quasi-harmonic approximation, which lets the crystal soften as it swells, is no surer than the first order. Here the full approximation takes each frequency as a straight line in the strain. In our test on seven cubic crystals, a fifth to a third of its rise over the first-order value came from that simplification.", "In our test, a finer set of wavevectors typically moved the Grüneisen parameter of a group of modes by under 0.1, but by up to 0.4, and its mean frequency by up to 6%.", "The listed modes are at the volume of 0 K, and their Grüneisen parameters are for pressure from all sides. A single mode's is less sure than a group's, above all at a low frequency.", "Left out are defects, melting and other changes of phase, and any anharmonicity beyond the modes' shift with strain.", "The spins are held in their order of 0 K at every temperature, so the change of volume as that order is lost, as in Invar, is left out too, as is their heat capacity.", "In our test the first-order coefficient in plain r²SCAN was 15% too low for Ti, and 11% for Cu.", "In our test of r²SCAN on magnetic metals, the mean coefficient was 1% too high for Fe, 18% too high for Co, 19% too low for Ni (against values from memory), and 2.4 times the measured one for Cr, which is near its Néel point.", "A mean coefficient is over the directions, and at one temperature unless a range is named. The bulk moduli are Reuss's bound. Those at 0 and 300 K are the static lattice's at those temperatures' volumes, so they have only the softening that comes from swelling. The modes are grouped by frequency, and their Grüneisen parameters are weighted by heat capacity. Those, the thermal pressures and any compliances are at the volume of 0 K with zero-point motion, and the mean coefficient is the thermal pressure over three times the modulus there.", "Wavevectors q are in the reciprocal axes of the conventional cell.", "The remaining notes are on the crystal's structure and ground state.", "r²SCAN can give a metal moments that are too large, or that the real one lacks, and can choose the wrong order."], "values": {"mean_linear_expansion_at_300_K_1e-6_per_K": 9.8, "mean_linear_expansion_by_temperature_1e-6_per_K": {"100 K": 5.0, "200 K": 8.7, "300 K": 9.8, "400 K": 10.3, "500 K": 10.5, "700 K": 10.8, "1000 K": 11.0, "1300 K": 11.2}, "mean_linear_expansion_from_300_to_1000_K_1e-6_per_K": 10.7, "fully_quasi_harmonic_expansion_at_300_K_1e-6_per_K": 10.3, "electrons_part_of_expansion_1e-6_per_K": 0.1, "mean_gruneisen_parameter_at_300_K": 1.83, "mean_frequency_by_third_of_the_modes_cm-1": {"lowest": 152, "middle": 217, "highest": 281}, "gruneisen_parameter_by_third_of_the_modes": {"lowest": 1.6, "middle": 1.9, "highest": 2.0}, "part_of_mean_expansion_by_third_of_the_modes_1e-6_per_K": {"lowest": 3.0, "middle": 3.4, "highest": 3.3}, "thermal_pressure_at_300_K_MPa_per_K": 6.0, "zero_point_swelling_percent_of_volume": 0.51, "volume_at_300_K_Å3_per_atom": 11.61, "density_at_300_K_g_per_cm3": 8.78, "static_bulk_modulus_GPa": 210, "bulk_modulus_at_0_K_GPa": 205, "bulk_modulus_at_300_K_GPa": 200, "heat_capacity_at_constant_pressure_at_300_K_J_per_K_mol_atoms": 23.3, "specific_heat_at_300_K_J_per_g_K": 0.38, "electrons_part_of_heat_capacity_J_per_K_mol_atoms": 0.2, "calculated_wavevectors": [{"at": "q = (1/2, 0, 0)", "percent_of_zone": 25.0, "modes_as_cm-1_and_gruneisen_parameter": [[113, 1.8], [113, 1.8], [153, 2.0], [176, 1.84], [176, 1.84], [206, 2.01], [236, 1.89], [252, 1.96], [252, 1.96], [288, 1.86], [291, 2.0], [291, 2.0]]}, {"at": "q = (1/2, 1/2, 0)", "percent_of_zone": 50.0, "modes_as_cm-1_and_gruneisen_parameter": [[105, 1.2], [146, 1.7], [162, 1.5], [183, 1.55], [211, 1.97], [217, 2.2], [225, 2.0], [238, 1.93], [246, 1.77], [284, 2.01], [290, 1.98], [291, 1.95]]}, {"at": "W", "percent_of_zone": 25.0, "modes_as_cm-1_and_gruneisen_parameter": [[155, 1.4], [177, 1.55], [177, 1.55], [184, 1.45], [195, 1.78], [195, 1.78], [204, 1.79], [221, 1.72], [262, 2.27], [292, 2.01], [294, 1.99], [294, 1.99]]}]}, "structure": {"cell": {"a": 5.685}, "sites": [["Co", "8c", 0.25, 0.25, 0.25], ["Mn", "4a", 0, 0, 0], ["Ge", "4b", 0.5, 0.5, 0.5]], "relaxed_in": "r²SCAN", "starting_structure": "a calculated one from the Materials Project"}, "ground_state": {"method": "r²SCAN", "program": "dft", "energy_above_hull_meV_per_atom": 0, "magnetic_order": "ferromagnetic"}, "notes_on_the_results": {"notes": ["The wavevectors were chosen by the learned potential PET-OMat, which gives 8.2 × 10⁻⁶/K for the mean coefficient, on a structure that the potential relaxed and DFT didn't. In our tests such a set typically missed a denser one's mean coefficient by 1%, and one time in ten by 4%.", "No mode at these wavevectors has a negative Grüneisen parameter.", "In DFT the crystal has no imaginary mode at the wavevectors that were calculated for these numbers, near the volume that zero-point motion gives it. The electrons are smeared by 0.25 eV, which can hide an instability that comes from states near the Fermi level. The crystal is stable throughout the zone in the learned potential PET-OMat, on a structure that the potential relaxed and DFT didn't.", "A separate calculation of its harmonic spectrum, by frozen waves, found no imaginary mode at its own wavevectors."]}, "run_times": {"this_property": ["The learned potential PET-OMat, relaxation, and quasi-harmonic phonons in supercells (4-atom unit cell): 37 s on 4 vCPUs (AMD EPYC).", "r²SCAN single point, 6 runs (4 atoms, 14×14×14 k-mesh, spin-polarised): 15 to 18 s each on 4 vCPUs (AMD EPYC), summing to 1.7 min.", "r²SCAN single point, 10 runs (16 atoms, spin-polarised): from 28 s to 54 s (both of those: 128 k-points) on 16 vCPUs (AMD EPYC), summing to 6.7 min.", "Together these used 1.9 vCPU-hours."]}}